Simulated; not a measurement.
{"material": "amorphous La₀.₇Ca₀.₃O₁.₃₅ on 4H-SiC", "family": "amorphous insulators on GaN and silicon carbide", "design": {"channel": "4H-SiC", "host": "La", "guest": "Ca", "share": 0.3, "nitrogen": 0}, "what": "one periodic stack of amorphous La₀.₇Ca₀.₃O₁.₃₅ and 4H-SiC(0001), with two interfaces", "formula": "Ca11La26C120H24O62Si120", "method": "Quenched from the melt with the learned potential PET-MAD, and partly relaxed in r²SCAN with the channel's inner planes held. The barriers use this stack's line-up, HSE06 edges for the channel, and dielectric-dependent PBE0 edges for the vibrating glass. The channel is two mirrored halves, whose backs are capped with hydrogen and face each other across a gap.", "check_against_measurements": {"summary": "Barriers for holes were compared with 18 photoemission values from three groups, mostly of simple oxides on GaN. A change of insulator within one group's values was 0.63 eV off, against 1.03 eV for predicting no change, but among the metal oxides alone it was hardly better than predicting no change. Barriers for electrons failed the same check (1.6 eV off, no better than no change), and oxynitrides, the interface's own dipole and the other properties are unchecked.", "properties": {"barrier for holes": {"bar": "missed, with an error in a change of 0.63 eV, where 0.5 was allowed and predicting no change gives 1.03", "least_change_taken_as_resolved": "0.65 eV"}}, "failed": {"barrier for electrons": "an error in a change of 1.63 eV, against a bar of 0.50 and 1.60 for predicting no change"}}, "known_limit": "Against 12 measured cases on GaN and SiC, ten of this method's conduction edges were within about 0.8 eV, as often high as low. MgO's was about 3 eV too low, and that of an oxide of Al and Ti 1.5 eV too high. So a change in the barrier for electrons between insulators was no better than predicting none.", "caveats": ["By our own rule, a cell is partly crystallised if its cations' strongest Bragg peak is over half a perfect crystal's. Glassy ones have 0.15 to 0.4 of it, and some lie between.", "The hybrid's gaps of these glasses can miss those of real films by about 2 eV either way. Silica's is 9.9 eV against a measured 8.9 (Afanas'ev and Stesmans, 2000), and MgO's barriers on GaN are 2.3 eV for holes and 0.1 for electrons, against a measured 1.2 and 2.8 (Supardan and colleagues, 2019)."], "quench_ps": 14.1, "partly_crystallised": false, "strongest_bragg_peak_of_the_cations": 0.371, "barriers_ev": {"electrons": -0.317, "holes": 2.118}, "r2scan_gap_at_one_k_point_ev": 1.706, "largest_force_left_ev_angstrom": 0.037, "structure_from_learned_potential": {"lattice_angstrom": [[9.228, 5.328, 0.0], [-9.228, 5.328, 0.0], [0.0, 0.0, 46.478]], "sites_fractional": [["Si", 0.0097, 0.5005, 0.5886], ["Si", 0.167, 0.8303, 0.592], ["Si", 0.0011, 0.9991, 0.5918], ["Si", 0.1667, 0.3309, 0.5815], ["Si", 0.3376, 0.6714, 0.5898], ["Si", 0.3385, 0.1666, 0.5918], ["Si", 0.4965, 0.4961, 0.5904], ["Si", 0.6701, 0.8342, 0.5908], ["Si", 0.5024, 0.0013, 0.5919], ["Si", 0.6779, 0.3411, 0.5892], ["Si", 0.8322, 0.6671, 0.5906], ["Si", 0.8332, 0.1659, 0.59], ["C", 0.1715, 0.6692, 0.5758], ["C", 0.3339, 0.9988, 0.5776], ["C", 0.1698, 0.1641, 0.5769], ["C", 0.3331, 0.501, 0.5756], ["C", 0.5042, 0.8361, 0.5768], ["C", 0.5031, 0.333, 0.5769], ["C", 0.6643, 0.6643, 0.5766], ["C", 0.8367, 0.0005, 0.5767], ["C", 0.6682, 0.1679, 0.5766], ["C", 0.8429, 0.5057, 0.5757], ["C", 0.0014, 0.8341, 0.5775], ["C", 0.9992, 0.3303, 0.5747], ["Si", 0.1675, 0.6682, 0.5355], ["Si", 0.3336, 0.9996, 0.5365], ["Si", 0.167, 0.165, 0.5352], ["Si", 0.334, 0.5011, 0.5346], ["Si", 0.5008, 0.8344, 0.536], ["Si", 0.5008, 0.333, 0.536], ["Si", 0.6663, 0.6662, 0.536], ["Si", 0.8335, 0.9994, 0.536], ["Si", 0.6661, 0.1661, 0.5359], ["Si", 0.8351, 0.5016, 0.5355], ["Si", 0.0, 0.8333, 0.5364], ["Si", 0.9989, 0.3326, 0.5342], ["C", 0.1667, 0.5, 0.522], ["C", 0.3333, 0.8333, 0.522], ["C", 0.1667, 1.0, 0.522], ["C", 0.3333, 0.3333, 0.522], ["C", 0.5, 0.6667, 0.522], ["C", 0.5, 0.1667, 0.522], ["C", 0.6667, 0.5, 0.522], ["C", 0.8333, 0.8333, 0.522], ["C", 0.6667, 1.0, 0.522], ["C", 0.8333, 0.3333, 0.522], ["C", 0.0, 0.6667, 0.522], ["C", 0.0, 0.1667, 0.522], ["Si", 0.1667, 0.5, 0.4813], ["Si", 0.3333, 0.8333, 0.4813], ["Si", 0.1667, 1.0, 0.4813], ["Si", 0.3333, 0.3333, 0.4813], ["Si", 0.5, 0.6667, 0.4813], ["Si", 0.5, 0.1667, 0.4813], ["Si", 0.6667, 0.5, 0.4813], ["Si", 0.8333, 0.8333, 0.4813], ["Si", 0.6667, 1.0, 0.4813], ["Si", 0.8333, 0.3333, 0.4813], ["Si", 0.0, 0.6667, 0.4813], ["Si", 0.0, 0.1667, 0.4813], ["C", 0.1667, 0.6667, 0.4677], ["C", 0.3333, 0.0, 0.4677], ["C", 0.1667, 0.1667, 0.4677], ["C", 0.3333, 0.5, 0.4677], ["C", 0.5, 0.8333, 0.4677], ["C", 0.5, 0.3333, 0.4677], ["C", 0.6667, 0.6667, 0.4677], ["C", 0.8333, 0.0, 0.4677], ["C", 0.6667, 0.1667, 0.4677], ["C", 0.8333, 0.5, 0.4677], ["C", 0.0, 0.8333, 0.4677], ["C", 0.0, 0.3333, 0.4677], ["Si", 0.1667, 0.6667, 0.4271], ["Si", 0.3333, 0.0, 0.4271], ["Si", 0.1667, 0.1667, 0.4271], ["Si", 0.3333, 0.5, 0.4271], ["Si", 0.5, 0.8333, 0.4271], ["Si", 0.5, 0.3333, 0.4271], ["Si", 0.6667, 0.6667, 0.4271], ["Si", 0.8333, 0.0, 0.4271], ["Si", 0.6667, 0.1667, 0.4271], ["Si", 0.8333, 0.5, 0.4271], ["Si", 0.0, 0.8333, 0.4271], ["Si", 0.0, 0.3333, 0.4271], ["C", 1.0, 0.5, 0.4137], ["C", 0.1667, 0.8333, 0.4137], ["C", 0.0, 0.0, 0.4137], ["C", 0.1667, 0.3333, 0.4137], ["C", 0.3333, 0.6667, 0.4137], ["C", 0.3333, 0.1667, 0.4137], ["C", 0.5, 0.5, 0.4137], ["C", 0.6667, 0.8333, 0.4137], ["C", 0.5, 1.0, 0.4137], ["C", 0.6667, 0.3333, 0.4137], ["C", 0.8333, 0.6667, 0.4137], ["C", 0.8333, 0.1667, 0.4137], ["Si", 1.0, 0.5, 0.3729], ["Si", 0.1667, 0.8333, 0.3729], ["Si", 0.0, 0.0, 0.3729], ["Si", 0.1667, 0.3333, 0.3729], ["Si", 0.3333, 0.6667, 0.3729], ["Si", 0.3333, 0.1667, 0.3729], ["Si", 0.5, 0.5, 0.3729], ["Si", 0.6667, 0.8333, 0.3729], ["Si", 0.5, 1.0, 0.3729], ["Si", 0.6667, 0.3333, 0.3729], ["Si", 0.8333, 0.6667, 0.3729], ["Si", 0.8333, 0.1667, 0.3729], ["C", 0.1667, 0.6667, 0.3594], ["C", 0.3333, 0.0, 0.3594], ["C", 0.1667, 0.1667, 0.3594], ["C", 0.3333, 0.5, 0.3594], ["C", 0.5, 0.8333, 0.3594], ["C", 0.5, 0.3333, 0.3594], ["C", 0.6667, 0.6667, 0.3594], ["C", 0.8333, 0.0, 0.3594], ["C", 0.6667, 0.1667, 0.3594], ["C", 0.8333, 0.5, 0.3594], ["C", 0.0, 0.8333, 0.3594], ["C", 0.0, 0.3333, 0.3594], ["H", 0.1667, 0.6667, 0.3363], ["H", 0.3333, 0.0, 0.3363], ["H", 0.1667, 0.1667, 0.3363], ["H", 0.3333, 0.5, 0.3363], ["H", 0.5, 0.8333, 0.3363], ["H", 0.5, 0.3333, 0.3363], ["H", 0.6667, 0.6667, 0.3363], ["H", 0.8333, 0.0, 0.3363], ["H", 0.6667, 0.1667, 0.3363], ["H", 0.8333, 0.5, 0.3363], ["H", 0.0, 0.8333, 0.3363], ["H", 0.0, 0.3333, 0.3363], ["Si", 0.9981, 0.4956, 0.001], ["Si", 0.1614, 0.828, 0.9987], ["Si", 0.9963, 0.9938, 0.999], ["Si", 0.1716, 0.345, 0.0], ["Si", 0.3326, 0.6684, 0.0051], ["Si", 0.3319, 0.1692, 0.9966], ["Si", 0.5017, 0.5041, 0.998], ["Si", 0.6624, 0.8345, 0.9981], ["Si", 0.4919, 0.998, 0.9991], ["Si", 0.6689, 0.3306, 0.9981], ["Si", 0.832, 0.6641, 0.0003], ["Si", 0.8415, 0.1675, 0.0], ["C", 0.1643, 0.6655, 0.0143], ["C", 0.3278, 0.0003, 0.0125], ["C", 0.1648, 0.169, 0.0113], ["C", 0.338, 0.5033, 0.0147], ["C", 0.4999, 0.8368, 0.0139], ["C", 0.5005, 0.3343, 0.0115], ["C", 0.6656, 0.669, 0.0127], ["C", 0.8316, 0.9965, 0.0131], ["C", 0.6669, 0.1631, 0.0122], ["C", 0.8315, 0.4972, 0.0138], ["C", 0.999, 0.8312, 0.0137], ["C", 0.0024, 0.3337, 0.0148], ["Si", 0.1662, 0.6668, 0.0548], ["Si", 0.3322, 0.0006, 0.0534], ["Si", 0.1663, 0.1669, 0.053], ["Si", 0.3343, 0.5002, 0.0549], ["Si", 0.5005, 0.8343, 0.0545], ["Si", 0.5002, 0.3335, 0.0529], ["Si", 0.6664, 0.6671, 0.0535], ["Si", 0.8329, 0.9989, 0.0537], ["Si", 0.6666, 0.1662, 0.0534], ["Si", 0.8324, 0.499, 0.054], ["Si", 0.0001, 0.8333, 0.054], ["Si", 0.0002, 0.333, 0.0546], ["C", 0.1667, 0.5, 0.0676], ["C", 0.3333, 0.8333, 0.0676], ["C", 0.1667, 1.0, 0.0676], ["C", 0.3333, 0.3333, 0.0676], ["C", 0.5, 0.6667, 0.0676], ["C", 0.5, 0.1667, 0.0676], ["C", 0.6667, 0.5, 0.0676], ["C", 0.8333, 0.8333, 0.0676], ["C", 0.6667, 1.0, 0.0676], ["C", 0.8333, 0.3333, 0.0676], ["C", 0.0, 0.6667, 0.0676], ["C", 0.0, 0.1667, 0.0676], ["Si", 0.1667, 0.5, 0.1083], ["Si", 0.3333, 0.8333, 0.1083], ["Si", 0.1667, 1.0, 0.1083], ["Si", 0.3333, 0.3333, 0.1083], ["Si", 0.5, 0.6667, 0.1083], ["Si", 0.5, 0.1667, 0.1083], ["Si", 0.6667, 0.5, 0.1083], ["Si", 0.8333, 0.8333, 0.1083], ["Si", 0.6667, 1.0, 0.1083], ["Si", 0.8333, 0.3333, 0.1083], ["Si", 0.0, 0.6667, 0.1083], ["Si", 0.0, 0.1667, 0.1083], ["C", 0.1667, 0.6667, 0.1219], ["C", 0.3333, 0.0, 0.1219], ["C", 0.1667, 0.1667, 0.1219], ["C", 0.3333, 0.5, 0.1219], ["C", 0.5, 0.8333, 0.1219], ["C", 0.5, 0.3333, 0.1219], ["C", 0.6667, 0.6667, 0.1219], ["C", 0.8333, 0.0, 0.1219], ["C", 0.6667, 0.1667, 0.1219], ["C", 0.8333, 0.5, 0.1219], ["C", 0.0, 0.8333, 0.1219], ["C", 0.0, 0.3333, 0.1219], ["Si", 0.1667, 0.6667, 0.1625], ["Si", 0.3333, 0.0, 0.1625], ["Si", 0.1667, 0.1667, 0.1625], ["Si", 0.3333, 0.5, 0.1625], ["Si", 0.5, 0.8333, 0.1625], ["Si", 0.5, 0.3333, 0.1625], ["Si", 0.6667, 0.6667, 0.1625], ["Si", 0.8333, 0.0, 0.1625], ["Si", 0.6667, 0.1667, 0.1625], ["Si", 0.8333, 0.5, 0.1625], ["Si", 0.0, 0.8333, 0.1625], ["Si", 0.0, 0.3333, 0.1625], ["C", 1.0, 0.5, 0.1759], ["C", 0.1667, 0.8333, 0.1759], ["C", 0.0, 0.0, 0.1759], ["C", 0.1667, 0.3333, 0.1759], ["C", 0.3333, 0.6667, 0.1759], ["C", 0.3333, 0.1667, 0.1759], ["C", 0.5, 0.5, 0.1759], ["C", 0.6667, 0.8333, 0.1759], ["C", 0.5, 1.0, 0.1759], ["C", 0.6667, 0.3333, 0.1759], ["C", 0.8333, 0.6667, 0.1759], ["C", 0.8333, 0.1667, 0.1759], ["Si", 1.0, 0.5, 0.2167], ["Si", 0.1667, 0.8333, 0.2167], ["Si", 0.0, 0.0, 0.2167], ["Si", 0.1667, 0.3333, 0.2167], ["Si", 0.3333, 0.6667, 0.2167], ["Si", 0.3333, 0.1667, 0.2167], ["Si", 0.5, 0.5, 0.2167], ["Si", 0.6667, 0.8333, 0.2167], ["Si", 0.5, 1.0, 0.2167], ["Si", 0.6667, 0.3333, 0.2167], ["Si", 0.8333, 0.6667, 0.2167], ["Si", 0.8333, 0.1667, 0.2167], ["C", 0.1667, 0.6667, 0.2303], ["C", 0.3333, 0.0, 0.2303], ["C", 0.1667, 0.1667, 0.2303], ["C", 0.3333, 0.5, 0.2303], ["C", 0.5, 0.8333, 0.2303], ["C", 0.5, 0.3333, 0.2303], ["C", 0.6667, 0.6667, 0.2303], ["C", 0.8333, 0.0, 0.2303], ["C", 0.6667, 0.1667, 0.2303], ["C", 0.8333, 0.5, 0.2303], ["C", 0.0, 0.8333, 0.2303], ["C", 0.0, 0.3333, 0.2303], ["H", 0.1667, 0.6667, 0.2533], ["H", 0.3333, 0.0, 0.2533], ["H", 0.1667, 0.1667, 0.2533], ["H", 0.3333, 0.5, 0.2533], ["H", 0.5, 0.8333, 0.2533], ["H", 0.5, 0.3333, 0.2533], ["H", 0.6667, 0.6667, 0.2533], ["H", 0.8333, 0.0, 0.2533], ["H", 0.6667, 0.1667, 0.2533], ["H", 0.8333, 0.5, 0.2533], ["H", 0.0, 0.8333, 0.2533], ["H", 0.0, 0.3333, 0.2533], ["O", 0.8842, 0.0541, 0.7204], ["O", 0.7405, 0.5933, 0.9101], ["La", 0.9301, 0.5527, 0.7907], ["O", 0.8685, 0.1724, 0.9655], ["La", 0.7075, 0.0952, 0.796], ["O", 0.6263, 0.8606, 0.6823], ["La", 0.3633, 0.6255, 0.9371], ["O", 0.3576, 0.4042, 0.8096], ["O", 0.167, 0.5887, 0.7843], ["O", 0.6774, 0.2499, 0.9011], ["O", 0.9929, 0.7408, 0.8274], ["O", 0.515, 0.4, 0.6845], ["La", 0.9971, 0.772, 0.7209], ["O", 0.336, 0.1643, 0.627], ["O", 0.8311, 0.6593, 0.9656], ["La", 0.291, 0.3371, 0.7019], ["O", 0.7721, 0.3466, 0.6873], ["Ca", 0.3876, 0.7846, 0.7895], ["O", 0.706, 0.3653, 0.6235], ["Ca", 0.3391, 0.3898, 0.8667], ["O", 0.1572, 0.037, 0.7086], ["O", 0.4757, 0.3249, 0.7498], ["La", 0.757, 0.5831, 0.8629], ["O", 0.341, 0.6672, 0.6247], ["O", 0.8238, 0.669, 0.6869], ["O", 0.6788, 0.1253, 0.7437], ["O", 0.8801, 0.3324, 0.8099], ["O", 0.5016, 0.0034, 0.627], ["O", 0.0341, 0.488, 0.6228], ["Ca", 0.2092, 0.905, 0.809], ["O", 0.0863, 0.8582, 0.8972], ["O", 0.69, 0.5413, 0.8016], ["O", 0.9317, 0.515, 0.8723], ["La", 0.0815, 0.1865, 0.9369], ["La", 0.8688, 0.2727, 0.8685], ["Ca", 0.2076, 0.6041, 0.7291], ["O", 0.6147, 0.8203, 0.788], ["O", 0.0625, 0.2791, 0.6789], ["O", 0.5379, 0.358, 0.8561], ["La", 0.6159, 0.6419, 0.6593], ["La", 0.6742, 0.0973, 0.9352], ["O", 0.8835, 0.0894, 0.902], ["La", 0.8386, 0.8255, 0.803], ["La", 0.9001, 0.2895, 0.7177], ["O", 0.6514, 0.089, 0.8449], ["Ca", 0.18, 0.9893, 0.6566], ["O", 0.6451, 0.8368, 0.9629], ["O", 0.3429, 0.5625, 0.6864], ["O", 0.1635, 0.3584, 0.7437], ["O", 0.3278, 0.1715, 0.9613], ["La", 0.5519, 0.2234, 0.6573], ["O", 0.4948, 0.5152, 0.963], ["Ca", 0.5571, 0.3867, 0.9338], ["O", 0.9879, 0.9792, 0.9637], ["La", 0.9551, 0.5915, 0.9318], ["O", 0.1752, 0.6048, 0.9128], ["La", 0.554, 0.8383, 0.8647], ["La", 0.3841, 0.8144, 0.665], ["O", 0.4449, 0.9245, 0.8987], ["O", 0.0115, 0.0091, 0.6272], ["O", 0.7833, 0.8312, 0.8504], ["O", 0.2724, 0.0876, 0.8385], ["La", 0.1179, 0.3548, 0.8037], ["O", 0.4079, 0.0235, 0.6862], ["O", 0.4391, 0.0365, 0.7876], ["Ca", 0.2027, 0.4462, 0.6441], ["O", 0.0949, 0.2874, 0.8514], ["O", 0.9338, 0.0868, 0.7911], ["O", 0.6751, 0.3214, 0.9631], ["O", 0.0031, 0.4885, 0.9668], ["O", 0.3498, 0.7948, 0.8368], ["La", 0.8565, 0.0409, 0.6588], ["O", 0.6808, 0.8399, 0.6257], ["La", 0.6531, 0.8728, 0.7306], ["La", 0.4713, 0.2672, 0.8113], ["O", 0.1608, 0.8162, 0.6272], ["O", 0.1483, 0.8046, 0.9642], ["O", 0.2414, 0.1984, 0.8989], ["O", 0.056, 0.8826, 0.7702], ["La", 0.0632, 0.0301, 0.8691], ["O", 0.8416, 0.1744, 0.6247], ["O", 0.1933, 0.3833, 0.9655], ["O", 0.9279, 0.5238, 0.7401], ["O", 0.8209, 0.6644, 0.6255], ["La", 0.5206, 0.5441, 0.7718], ["O", 0.4716, 0.9836, 0.9642], ["O", 0.1295, 0.6998, 0.691], ["O", 0.4041, 0.8189, 0.7393], ["Ca", 0.4855, 0.1261, 0.8725], ["La", 0.9267, 0.5654, 0.6552], ["La", 0.0712, 0.0981, 0.7497], ["O", 0.4506, 0.6149, 0.8908], ["Ca", 0.6898, 0.4671, 0.7182], ["O", 0.4675, 0.4842, 0.6248], ["La", 0.1675, 0.7182, 0.872], ["Ca", 0.2817, 0.973, 0.9341], ["O", 0.7203, 0.6882, 0.7436], ["La", 0.4365, 0.0618, 0.736], ["Ca", 0.7971, 0.799, 0.9362]]}, "structure_after_r2scan": {"lattice_angstrom": [[9.228, 5.328, 0.0], [-9.228, 5.328, 0.0], [0.0, 0.0, 46.478]], "sites_fractional": [["Si", 0.0088, 0.5023, 0.5887], ["Si", 0.1671, 0.8314, 0.5919], ["Si", 0.9996, 0.9993, 0.5917], ["Si", 0.1668, 0.3314, 0.5797], ["Si", 0.3374, 0.672, 0.5897], ["Si", 0.3369, 0.1664, 0.5914], ["Si", 0.497, 0.4955, 0.5902], ["Si", 0.6694, 0.8352, 0.5905], ["Si", 0.5021, 0.0028, 0.5917], ["Si", 0.6775, 0.3406, 0.5892], ["Si", 0.831, 0.6676, 0.5904], ["Si", 0.8334, 0.1666, 0.5897], ["C", 0.1712, 0.6699, 0.5759], ["C", 0.3334, 0.9994, 0.5774], ["C", 0.1686, 0.1646, 0.5768], ["C", 0.3334, 0.5012, 0.5756], ["C", 0.5036, 0.8369, 0.5768], ["C", 0.5029, 0.3327, 0.5768], ["C", 0.6636, 0.6649, 0.5765], ["C", 0.8362, 0.0011, 0.5765], ["C", 0.6683, 0.1682, 0.5765], ["C", 0.8417, 0.5058, 0.5758], ["C", 0.001, 0.8345, 0.5776], ["C", 0.9998, 0.3319, 0.5748], ["Si", 0.1675, 0.6685, 0.5356], ["Si", 0.3337, 0.9997, 0.5365], ["Si", 0.1667, 0.1648, 0.5348], ["Si", 0.3341, 0.5013, 0.5344], ["Si", 0.5006, 0.8347, 0.5361], ["Si", 0.501, 0.3328, 0.536], ["Si", 0.6663, 0.6662, 0.536], ["Si", 0.8333, 0.9993, 0.536], ["Si", 0.666, 0.1659, 0.536], ["Si", 0.8352, 0.5019, 0.5356], ["Si", 0.9998, 0.8332, 0.5365], ["Si", 0.9988, 0.3329, 0.5341], ["C", 0.1667, 0.5, 0.522], ["C", 0.3333, 0.8333, 0.522], ["C", 0.1667, 1.0, 0.522], ["C", 0.3333, 0.3333, 0.522], ["C", 0.5, 0.6667, 0.522], ["C", 0.5, 0.1667, 0.522], ["C", 0.6667, 0.5, 0.522], ["C", 0.8333, 0.8333, 0.522], ["C", 0.6667, 1.0, 0.522], ["C", 0.8333, 0.3333, 0.522], ["C", 0.0, 0.6667, 0.522], ["C", 0.0, 0.1667, 0.522], ["Si", 0.1667, 0.5, 0.4813], ["Si", 0.3333, 0.8333, 0.4813], ["Si", 0.1667, 1.0, 0.4813], ["Si", 0.3333, 0.3333, 0.4813], ["Si", 0.5, 0.6667, 0.4813], ["Si", 0.5, 0.1667, 0.4813], ["Si", 0.6667, 0.5, 0.4813], ["Si", 0.8333, 0.8333, 0.4813], ["Si", 0.6667, 1.0, 0.4813], ["Si", 0.8333, 0.3333, 0.4813], ["Si", 0.0, 0.6667, 0.4813], ["Si", 0.0, 0.1667, 0.4813], ["C", 0.1667, 0.6667, 0.4677], ["C", 0.3333, 0.0, 0.4677], ["C", 0.1667, 0.1667, 0.4677], ["C", 0.3333, 0.5, 0.4677], ["C", 0.5, 0.8333, 0.4677], ["C", 0.5, 0.3333, 0.4677], ["C", 0.6667, 0.6667, 0.4677], ["C", 0.8333, 0.0, 0.4677], ["C", 0.6667, 0.1667, 0.4677], ["C", 0.8333, 0.5, 0.4677], ["C", 0.0, 0.8333, 0.4677], ["C", 0.0, 0.3333, 0.4677], ["Si", 0.1667, 0.6667, 0.4271], ["Si", 0.3333, 0.0, 0.4271], ["Si", 0.1667, 0.1667, 0.4271], ["Si", 0.3333, 0.5, 0.4271], ["Si", 0.5, 0.8333, 0.4271], ["Si", 0.5, 0.3333, 0.4271], ["Si", 0.6667, 0.6667, 0.4271], ["Si", 0.8333, 0.0, 0.4271], ["Si", 0.6667, 0.1667, 0.4271], ["Si", 0.8333, 0.5, 0.4271], ["Si", 0.0, 0.8333, 0.4271], ["Si", 0.0, 0.3333, 0.4271], ["C", 1.0, 0.5, 0.4137], ["C", 0.1667, 0.8333, 0.4137], ["C", 0.0, 0.0, 0.4137], ["C", 0.1667, 0.3333, 0.4137], ["C", 0.3333, 0.6667, 0.4137], ["C", 0.3333, 0.1667, 0.4137], ["C", 0.5, 0.5, 0.4137], ["C", 0.6667, 0.8333, 0.4137], ["C", 0.5, 1.0, 0.4137], ["C", 0.6667, 0.3333, 0.4137], ["C", 0.8333, 0.6667, 0.4137], ["C", 0.8333, 0.1667, 0.4137], ["Si", 1.0, 0.5, 0.3729], ["Si", 0.1667, 0.8333, 0.3729], ["Si", 0.0, 0.0, 0.3729], ["Si", 0.1667, 0.3333, 0.3729], ["Si", 0.3333, 0.6667, 0.3729], ["Si", 0.3333, 0.1667, 0.3729], ["Si", 0.5, 0.5, 0.3729], ["Si", 0.6667, 0.8333, 0.3729], ["Si", 0.5, 1.0, 0.3729], ["Si", 0.6667, 0.3333, 0.3729], ["Si", 0.8333, 0.6667, 0.3729], ["Si", 0.8333, 0.1667, 0.3729], ["C", 0.1667, 0.6667, 0.3594], ["C", 0.3333, 0.0, 0.3594], ["C", 0.1667, 0.1667, 0.3594], ["C", 0.3333, 0.5, 0.3594], ["C", 0.5, 0.8333, 0.3594], ["C", 0.5, 0.3333, 0.3594], ["C", 0.6667, 0.6667, 0.3594], ["C", 0.8333, 0.0, 0.3594], ["C", 0.6667, 0.1667, 0.3594], ["C", 0.8333, 0.5, 0.3594], ["C", 0.0, 0.8333, 0.3594], ["C", 0.0, 0.3333, 0.3594], ["H", 0.1667, 0.6667, 0.3363], ["H", 0.3333, 0.0, 0.3363], ["H", 0.1667, 0.1667, 0.3363], ["H", 0.3333, 0.5, 0.3363], ["H", 0.5, 0.8333, 0.3363], ["H", 0.5, 0.3333, 0.3363], ["H", 0.6667, 0.6667, 0.3363], ["H", 0.8333, 0.0, 0.3363], ["H", 0.6667, 0.1667, 0.3363], ["H", 0.8333, 0.5, 0.3363], ["H", 0.0, 0.8333, 0.3363], ["H", 0.0, 0.3333, 0.3363], ["Si", 0.9945, 0.493, 0.0004], ["Si", 0.1599, 0.8294, 0.9995], ["Si", 0.9946, 0.9933, 0.9994], ["Si", 0.1684, 0.3439, 0.0001], ["Si", 0.33, 0.6661, 0.0098], ["Si", 0.3295, 0.1672, 0.9965], ["Si", 0.5012, 0.5034, 0.9981], ["Si", 0.6616, 0.8321, 0.9985], ["Si", 0.4913, 0.9967, 0.999], ["Si", 0.6662, 0.33, 0.9984], ["Si", 0.8307, 0.6639, 0.0004], ["Si", 0.8395, 0.1657, 0.0], ["C", 0.1618, 0.6639, 0.0141], ["C", 0.3279, 0.9997, 0.0124], ["C", 0.1636, 0.1686, 0.0113], ["C", 0.3363, 0.5021, 0.0147], ["C", 0.4975, 0.8342, 0.0138], ["C", 0.4981, 0.3331, 0.0113], ["C", 0.6646, 0.6676, 0.013], ["C", 0.8295, 0.9953, 0.0133], ["C", 0.6654, 0.1622, 0.012], ["C", 0.8301, 0.4968, 0.0136], ["C", 0.9973, 0.8308, 0.014], ["C", 0.0, 0.3329, 0.0147], ["Si", 0.1649, 0.6662, 0.0552], ["Si", 0.3322, 0.001, 0.0533], ["Si", 0.1657, 0.1666, 0.053], ["Si", 0.3342, 0.4994, 0.0554], ["Si", 0.5008, 0.8344, 0.055], ["Si", 0.5, 0.3333, 0.0528], ["Si", 0.6667, 0.6669, 0.0536], ["Si", 0.8327, 0.9985, 0.0537], ["Si", 0.6663, 0.1661, 0.0532], ["Si", 0.832, 0.4987, 0.0539], ["Si", 0.9996, 0.8334, 0.0541], ["Si", 0.9994, 0.3325, 0.0544], ["C", 0.1667, 0.5, 0.0676], ["C", 0.3333, 0.8333, 0.0676], ["C", 0.1667, 1.0, 0.0676], ["C", 0.3333, 0.3333, 0.0676], ["C", 0.5, 0.6667, 0.0676], ["C", 0.5, 0.1667, 0.0676], ["C", 0.6667, 0.5, 0.0676], ["C", 0.8333, 0.8333, 0.0676], ["C", 0.6667, 1.0, 0.0676], ["C", 0.8333, 0.3333, 0.0676], ["C", 0.0, 0.6667, 0.0676], ["C", 0.0, 0.1667, 0.0676], ["Si", 0.1667, 0.5, 0.1083], ["Si", 0.3333, 0.8333, 0.1083], ["Si", 0.1667, 1.0, 0.1083], ["Si", 0.3333, 0.3333, 0.1083], ["Si", 0.5, 0.6667, 0.1083], ["Si", 0.5, 0.1667, 0.1083], ["Si", 0.6667, 0.5, 0.1083], ["Si", 0.8333, 0.8333, 0.1083], ["Si", 0.6667, 1.0, 0.1083], ["Si", 0.8333, 0.3333, 0.1083], ["Si", 0.0, 0.6667, 0.1083], ["Si", 0.0, 0.1667, 0.1083], ["C", 0.1667, 0.6667, 0.1219], ["C", 0.3333, 0.0, 0.1219], ["C", 0.1667, 0.1667, 0.1219], ["C", 0.3333, 0.5, 0.1219], ["C", 0.5, 0.8333, 0.1219], ["C", 0.5, 0.3333, 0.1219], ["C", 0.6667, 0.6667, 0.1219], ["C", 0.8333, 0.0, 0.1219], ["C", 0.6667, 0.1667, 0.1219], ["C", 0.8333, 0.5, 0.1219], ["C", 0.0, 0.8333, 0.1219], ["C", 0.0, 0.3333, 0.1219], ["Si", 0.1667, 0.6667, 0.1625], ["Si", 0.3333, 0.0, 0.1625], ["Si", 0.1667, 0.1667, 0.1625], ["Si", 0.3333, 0.5, 0.1625], ["Si", 0.5, 0.8333, 0.1625], ["Si", 0.5, 0.3333, 0.1625], ["Si", 0.6667, 0.6667, 0.1625], ["Si", 0.8333, 0.0, 0.1625], ["Si", 0.6667, 0.1667, 0.1625], ["Si", 0.8333, 0.5, 0.1625], ["Si", 0.0, 0.8333, 0.1625], ["Si", 0.0, 0.3333, 0.1625], ["C", 1.0, 0.5, 0.1759], ["C", 0.1667, 0.8333, 0.1759], ["C", 0.0, 0.0, 0.1759], ["C", 0.1667, 0.3333, 0.1759], ["C", 0.3333, 0.6667, 0.1759], ["C", 0.3333, 0.1667, 0.1759], ["C", 0.5, 0.5, 0.1759], ["C", 0.6667, 0.8333, 0.1759], ["C", 0.5, 1.0, 0.1759], ["C", 0.6667, 0.3333, 0.1759], ["C", 0.8333, 0.6667, 0.1759], ["C", 0.8333, 0.1667, 0.1759], ["Si", 1.0, 0.5, 0.2167], ["Si", 0.1667, 0.8333, 0.2167], ["Si", 0.0, 0.0, 0.2167], ["Si", 0.1667, 0.3333, 0.2167], ["Si", 0.3333, 0.6667, 0.2167], ["Si", 0.3333, 0.1667, 0.2167], ["Si", 0.5, 0.5, 0.2167], ["Si", 0.6667, 0.8333, 0.2167], ["Si", 0.5, 1.0, 0.2167], ["Si", 0.6667, 0.3333, 0.2167], ["Si", 0.8333, 0.6667, 0.2167], ["Si", 0.8333, 0.1667, 0.2167], ["C", 0.1667, 0.6667, 0.2303], ["C", 0.3333, 0.0, 0.2303], ["C", 0.1667, 0.1667, 0.2303], ["C", 0.3333, 0.5, 0.2303], ["C", 0.5, 0.8333, 0.2303], ["C", 0.5, 0.3333, 0.2303], ["C", 0.6667, 0.6667, 0.2303], ["C", 0.8333, 0.0, 0.2303], ["C", 0.6667, 0.1667, 0.2303], ["C", 0.8333, 0.5, 0.2303], ["C", 0.0, 0.8333, 0.2303], ["C", 0.0, 0.3333, 0.2303], ["H", 0.1667, 0.6667, 0.2533], ["H", 0.3333, 0.0, 0.2533], ["H", 0.1667, 0.1667, 0.2533], ["H", 0.3333, 0.5, 0.2533], ["H", 0.5, 0.8333, 0.2533], ["H", 0.5, 0.3333, 0.2533], ["H", 0.6667, 0.6667, 0.2533], ["H", 0.8333, 0.0, 0.2533], ["H", 0.6667, 0.1667, 0.2533], ["H", 0.8333, 0.5, 0.2533], ["H", 0.0, 0.8333, 0.2533], ["H", 0.0, 0.3333, 0.2533], ["O", 0.8773, 0.0581, 0.7207], ["O", 0.7461, 0.6141, 0.9096], ["La", 0.9236, 0.5751, 0.79], ["O", 0.8671, 0.1691, 0.9655], ["La", 0.7001, 0.1144, 0.7952], ["O", 0.6166, 0.8696, 0.6815], ["La", 0.3821, 0.6519, 0.937], ["O", 0.3516, 0.4287, 0.8093], ["O", 0.1595, 0.6106, 0.7846], ["O", 0.6816, 0.2824, 0.9017], ["O", 0.9891, 0.7589, 0.8289], ["O", 0.5014, 0.4033, 0.685], ["La", 0.9804, 0.7818, 0.7202], ["O", 0.3289, 0.1629, 0.6265], ["O", 0.8266, 0.6594, 0.9656], ["La", 0.2824, 0.3506, 0.7031], ["O", 0.7613, 0.3532, 0.6874], ["Ca", 0.3822, 0.8029, 0.7899], ["O", 0.7043, 0.3635, 0.6235], ["Ca", 0.3374, 0.4161, 0.8651], ["O", 0.154, 0.042, 0.7106], ["O", 0.456, 0.3351, 0.7508], ["La", 0.7596, 0.5997, 0.863], ["O", 0.3414, 0.6649, 0.6246], ["O", 0.8102, 0.6719, 0.6857], ["O", 0.6689, 0.1368, 0.7431], ["O", 0.8718, 0.3529, 0.8084], ["O", 0.5017, 0.0084, 0.6269], ["O", 0.0311, 0.492, 0.6231], ["Ca", 0.2005, 0.9216, 0.8084], ["O", 0.0961, 0.8945, 0.8973], ["O", 0.6873, 0.5657, 0.801], ["O", 0.9431, 0.5371, 0.8745], ["La", 0.0908, 0.1903, 0.938], ["La", 0.8712, 0.2928, 0.8679], ["Ca", 0.1901, 0.6178, 0.7296], ["O", 0.6085, 0.8372, 0.7878], ["O", 0.0558, 0.2821, 0.679], ["O", 0.5364, 0.379, 0.8549], ["La", 0.6051, 0.6461, 0.6587], ["La", 0.6799, 0.1228, 0.9351], ["O", 0.8887, 0.1185, 0.9012], ["La", 0.8313, 0.8459, 0.8039], ["La", 0.8901, 0.2958, 0.7178], ["O", 0.6505, 0.1119, 0.8446], ["Ca", 0.1741, 0.9886, 0.6568], ["O", 0.6395, 0.8305, 0.9633], ["O", 0.3311, 0.5698, 0.6861], ["O", 0.1404, 0.3701, 0.7439], ["O", 0.3219, 0.1648, 0.9612], ["La", 0.5408, 0.2315, 0.6565], ["O", 0.4928, 0.5165, 0.9633], ["Ca", 0.5717, 0.4063, 0.9331], ["O", 0.9859, 0.9788, 0.9643], ["La", 0.9634, 0.6071, 0.9325], ["O", 0.2038, 0.6768, 0.9159], ["La", 0.5563, 0.8643, 0.8649], ["La", 0.3741, 0.8183, 0.6636], ["O", 0.4685, 0.9619, 0.8994], ["O", 0.0093, 0.0108, 0.6272], ["O", 0.7756, 0.8466, 0.8511], ["O", 0.26, 0.1091, 0.8359], ["La", 0.1101, 0.3742, 0.8019], ["O", 0.3972, 0.0296, 0.685], ["O", 0.4286, 0.0516, 0.7869], ["Ca", 0.1931, 0.4444, 0.6437], ["O", 0.0909, 0.3105, 0.8498], ["O", 0.9251, 0.1032, 0.7908], ["O", 0.6694, 0.3205, 0.9634], ["O", 0.9969, 0.4862, 0.9661], ["O", 0.3508, 0.8196, 0.8373], ["La", 0.8508, 0.0432, 0.6582], ["O", 0.6804, 0.8423, 0.6254], ["La", 0.6413, 0.8843, 0.7298], ["La", 0.4602, 0.2837, 0.8102], ["O", 0.1632, 0.8196, 0.6272], ["O", 0.1449, 0.8057, 0.9651], ["O", 0.24, 0.2336, 0.8972], ["O", 0.0395, 0.8885, 0.7707], ["La", 0.0608, 0.0595, 0.8687], ["O", 0.8468, 0.1801, 0.6242], ["O", 0.1927, 0.387, 0.9658], ["O", 0.9207, 0.5382, 0.7398], ["O", 0.817, 0.6644, 0.6253], ["La", 0.5155, 0.5647, 0.7716], ["O", 0.4746, 0.9771, 0.9641], ["O", 0.1177, 0.7139, 0.6907], ["O", 0.3918, 0.8305, 0.7394], ["Ca", 0.4927, 0.1554, 0.8728], ["La", 0.9176, 0.5663, 0.6552], ["La", 0.0669, 0.1097, 0.7502], ["O", 0.4494, 0.6362, 0.892], ["Ca", 0.678, 0.4732, 0.7181], ["O", 0.4671, 0.4809, 0.6245], ["La", 0.1664, 0.7493, 0.8715], ["Ca", 0.2888, 0.964, 0.9346], ["O", 0.7055, 0.6965, 0.7411], ["La", 0.4197, 0.0696, 0.7347], ["Ca", 0.8012, 0.8099, 0.9369]]}, "definitions": "The barrier for holes is the channel's valence edge less the insulator's, and that for electrons is the insulator's conduction edge less the channel's. By our own rule, the glass's valence edge passes over one filled level for every 20 anions, which in oxides usually puts it 0.2 to 0.7 eV under the highest, and with nitrogen can put it further. Its conduction edge passes over up to as many empty levels that are spread over fewer than ten atoms.", "run_times": ["r²SCAN and HSE06 on the channel's crystal (8 atoms): 8 s on 16 vCPUs (Intel Xeon).", "melt, quench and vibrations of the glass with PET-MAD, 6 runs (94 atoms): 1,163 to 2,725 s each on 4 vCPUs (AMD EPYC, Intel Xeon).", "r²SCAN relaxation of the glass in the DFT code, 6 runs (94 atoms): 136 to 873 s each on 16 vCPUs (AMD EPYC, Intel Xeon).", "levels of the glass in the DFT code, once with HSE06 and twice with dielectric-dependent PBE0, 6 runs (94 atoms): 455 to 808 s each on 16 vCPUs (AMD EPYC, Intel Xeon).", "melt and quench of the insulator on the channel with PET-MAD, 10 runs (267 atoms): 797 to 1,412 s each on 16 vCPUs (AMD EPYC, Intel Xeon).", "r²SCAN relaxation of the stack in the DFT code, 10 runs (363 atoms): 233 to 572 s each on 16 vCPUs (AMD EPYC, Intel Xeon)."]}